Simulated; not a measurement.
{"material": "amorphous Hf₄₆La₃₉Ta₁₅ oxide", "family": "optical oxide films and glasses", "design": {"base": "Hf", "second": "Ta", "second_percent": 15, "third": "La", "third_percent": 39, "fourth": null, "fourth_percent": 0}, "nominal_atomic_percent": {"Hf": 15.97, "La": 13.54, "O": 65.28, "Ta": 5.21}, "method": "One cell of this glass, which learned potentials quenched from the melt and DFT then relaxed. One cell's values scatter about the glass's. Springs kept the hot anions from pairing. So fast a quench leaves more disorder than a real glass has, and the composition may really crystallise or unmix. VASP then calculated the cells in r²SCAN+rVV10 at one k-point, without spin. A cell counts as relaxed if no force is over 0.15 eV/Å. A learned potential proposes how the ions follow a strain or a field, and directions in which it slides are pinned. That can leave one cell's modulus a fifth too high. The moduli are Voigt's averages, an upper bound. Neighbours are counted within 1.32 times the cation's usual distance to its three nearest anions, and their means are over the cations. The mean bond length averages each kind of bond's median. The formation energy is from the elements' crystals and molecules, whose runs had their own cutoff and k-meshes, with no correction. The electrons' responses are plain r²SCAN's. The spectrum is of independent electrons on a finer mesh, with the empty bands raised by HSE06's shift. Tauc's line is fitted where α is 30,000 to 200,000 per cm, and no gap is given where it ends well below the cells' lowest transitions. The index is at 633 nm, from ε∞ in a finite field, with that spectrum's dispersion.", "check_against_measurements": {"summary": "Against measurements on dense films and bulk glasses of oxides and oxynitrides, this method's mean error, and its root-mean-square error in a change, were: density 1% low and 5% (45 cases); Young's modulus 18% low and 21% (29 cases); index 1% high and 3% (34 cases); dielectric constant κ 3% low and 37% (76 cases); Tauc gap 13% low and 23% (31 cases, and 1 with no value). Over amorphous materials of all sorts, they were 1% high and 2% for 50 bond lengths, and 1% high and 13% for 53 coordination numbers. No formation energy or thermal conductivity was compared.", "properties": {"density": {"bar": "met", "least_change_taken_as_resolved": "12%"}, "Young's modulus": {"bar": "missed, with an error in a change of 21% (23% among films), against a bar of 11% and 64% for predicting no change", "least_change_taken_as_resolved": "26%"}, "refractive index": {"bar": "missed, with an error in a change of 4.1% among films, against a bar of 3.5% and 19% for predicting no change", "least_change_taken_as_resolved": "7%"}, "dielectric constant κ": {"bar": "missed, with an error in a change of 37% (45% among films), against a bar of 15% and 90% for predicting no change", "least_change_taken_as_resolved": "57%"}, "Tauc gap": {"bar": "missed, with an error in a change of 23%, against a bar of 9% and 39% for predicting no change", "least_change_taken_as_resolved": "26%"}, "mean bond length": {"bar": "missed, with an error in a change of 2.7% among films, against a bar of 2% and 22% for predicting no change", "least_change_taken_as_resolved": "4%"}, "mean coordination number": {"bar": "missed, with an error in a change of 13% (15% among films), against a bar of 10% and 69% for predicting no change", "least_change_taken_as_resolved": "17%"}}}, "known_limit": "In the comparison with measurements, five of nine films with much La or Zr had a calculated κ of 1.6 to 1.8 times the measured one, though two of LaLuO₃ had a third too little. So a rise in κ that comes from adding either may not be real.", "atoms_in_the_cell": {"Hf": 15, "La": 14, "O": 66, "Ta": 6}, "density_g_per_cm3": 7.588, "youngs_modulus_gpa": 100.136, "mean_coordination": 6.457, "mean_bond_length_angstrom": 2.264, "formation_energy_ev_per_atom": -3.627, "static_dielectric_constant": 20.312, "refractive_index": 2.039, "tauc_gap_ev": 5.377, "bulk_modulus_gpa": 103.395, "shear_modulus_gpa": 37.404, "electronic_dielectric_constant": 4.033, "hse06_gap_between_levels_at_gamma_ev": 5.13, "failures": [], "structure_from_the_learned_potential": {"cubic_cell_side_angstrom": 11.437, "positions_angstrom": {"Hf": [[0.402, 10.676, 10.698], [5.05, 10.6, 3.507], [1.88, 5.484, 6.61], [4.088, 1.597, 5.883], [10.573, 4.283, 8.188], [2.755, 5.673, 11.172], [1.722, 2.276, 8.963], [7.662, 3.755, 11.138], [1.038, 7.633, 9.062], [9.271, 10.79, 4.857], [2.48, 8.851, 5.459], [0.228, 2.163, 6.005], [6.762, 10.57, 6.788], [0.192, 10.517, 7.192], [11.125, 8.15, 3.749]], "La": [[4.567, 7.337, 7.851], [11.418, 3.887, 0.153], [7.74, 2.558, 6.339], [9.129, 1.269, 9.46], [3.738, 10.898, 8.742], [8.519, 9.196, 9.741], [9.191, 4.727, 3.36], [9.61, 7.498, 6.514], [1.9, 3.444, 3.346], [5.412, 5.204, 5.185], [4.986, 3.592, 8.892], [6.641, 6.78, 0.923], [6.042, 2.639, 2.454], [3.361, 6.624, 2.845]], "O": [[6.056, 2.731, 11.262], [9.121, 8.862, 4.211], [1.698, 7.999, 3.783], [10.644, 10.997, 9.002], [6.775, 9.281, 2.134], [2.191, 5.318, 4.692], [2.199, 2.056, 5.263], [0.131, 6.016, 7.864], [9.965, 11.316, 3.019], [6.448, 8.662, 10.926], [8.214, 7.308, 8.479], [10.348, 5.533, 1.308], [11.246, 2.847, 9.53], [4.951, 1.135, 4.144], [11.071, 8.695, 10.534], [8.852, 7.462, 11.299], [8.502, 2.18, 2.608], [10.595, 6.477, 4.546], [9.978, 2.587, 7.203], [6.372, 9.679, 4.761], [4.119, 9.334, 2.015], [11.41, 2.307, 1.917], [10.719, 0.355, 5.793], [7.342, 7.037, 5.458], [8.263, 6.879, 2.763], [0.529, 6.25, 10.629], [7.467, 0.547, 8.014], [1.856, 4.866, 1.421], [7.56, 11.075, 11.041], [2.418, 7.589, 0.746], [9.253, 2.522, 0.093], [11.172, 3.356, 4.512], [11.138, 8.683, 7.958], [8.975, 5.059, 7.126], [9.4, 4.836, 9.79], [0.097, 9.328, 5.391], [7.459, 4.524, 1.492], [10.299, 0.132, 0.179], [4.892, 0.019, 6.715], [5.364, 2.996, 6.455], [2.085, 9.374, 9.986], [8.708, 9.785, 6.705], [4.446, 5.846, 0.66], [4.05, 7.605, 5.539], [1.731, 0.696, 10.16], [3.384, 10.317, 4.506], [3.581, 1.851, 8.188], [7.735, 0.484, 5.257], [1.014, 0.977, 7.563], [5.665, 6.985, 3.287], [10.97, 8.294, 1.784], [4.339, 4.074, 3.401], [7.453, 3.358, 8.825], [6.777, 5.459, 10.302], [3.648, 5.072, 7.25], [4.41, 10.387, 11.024], [2.565, 3.871, 10.103], [2.161, 10.076, 7.13], [2.955, 6.816, 9.511], [1.532, 10.4, 1.0], [7.25, 3.95, 4.479], [6.155, 5.489, 7.659], [1.031, 3.663, 7.306], [2.068, 7.456, 7.161], [5.638, 0.236, 1.806], [5.778, 9.377, 8.075]], "Ta": [[6.194, 10.262, 0.546], [2.952, 9.369, 0.516], [7.78, 5.485, 8.639], [7.231, 7.991, 3.875], [9.878, 1.264, 1.752], [10.595, 7.185, 0.37]]}}, "structure_relaxed_by_dft": {"cubic_cell_side_angstrom": 11.396, "positions_angstrom": {"Hf": [[0.379, 10.613, 10.663], [5.03, 10.565, 3.525], [1.861, 5.463, 6.562], [4.073, 1.512, 5.909], [10.544, 4.255, 8.16], [2.736, 5.649, 11.128], [1.714, 2.266, 8.941], [7.611, 3.746, 11.075], [1.032, 7.593, 9.023], [9.271, 10.736, 4.822], [2.453, 8.866, 5.438], [0.251, 2.153, 5.972], [6.777, 10.528, 6.748], [0.167, 10.489, 7.156], [11.095, 8.151, 3.681]], "La": [[4.551, 7.345, 7.798], [11.347, 3.903, 0.165], [7.72, 2.549, 6.323], [9.127, 1.257, 9.45], [3.676, 10.884, 8.786], [8.221, 9.198, 9.577], [9.161, 4.728, 3.357], [9.638, 7.453, 6.471], [1.937, 3.402, 3.316], [5.359, 5.143, 5.172], [4.956, 3.585, 8.872], [6.619, 6.749, 0.925], [6.022, 2.628, 2.453], [3.346, 6.631, 2.812]], "O": [[5.984, 2.732, 11.151], [9.091, 8.805, 4.196], [1.705, 8.025, 3.744], [10.615, 10.95, 8.963], [6.732, 9.308, 2.194], [2.261, 5.316, 4.657], [2.218, 2.034, 5.245], [0.123, 5.996, 7.814], [9.955, 11.232, 2.981], [6.297, 8.646, 10.933], [8.266, 7.239, 8.419], [10.251, 5.544, 1.275], [11.217, 2.832, 9.521], [5.027, 1.115, 4.205], [11.081, 8.645, 10.453], [8.754, 7.501, 11.201], [8.482, 2.162, 2.653], [10.612, 6.462, 4.486], [9.96, 2.549, 7.194], [6.362, 9.634, 4.781], [4.079, 9.284, 2.047], [11.383, 2.303, 1.932], [10.727, 0.366, 5.707], [7.339, 6.975, 5.458], [8.225, 6.865, 2.736], [0.501, 6.202, 10.571], [7.487, 0.503, 8.021], [1.845, 4.837, 1.415], [7.512, 11.051, 11.055], [2.373, 7.547, 0.737], [9.194, 2.517, 0.136], [11.165, 3.392, 4.513], [11.138, 8.641, 7.896], [8.958, 5.0, 7.065], [9.347, 4.781, 9.752], [0.077, 9.308, 5.347], [7.413, 4.49, 1.48], [10.27, 0.156, 0.162], [4.88, 11.314, 6.765], [5.337, 2.942, 6.449], [2.104, 9.332, 9.972], [8.752, 9.758, 6.685], [4.427, 5.827, 0.648], [4.073, 7.693, 5.53], [1.744, 0.657, 10.107], [3.349, 10.381, 4.529], [3.562, 1.819, 8.142], [7.74, 0.473, 5.251], [1.001, 0.975, 7.54], [5.642, 6.953, 3.287], [10.873, 8.313, 1.728], [4.332, 4.004, 3.352], [7.422, 3.337, 8.775], [6.751, 5.452, 10.245], [3.631, 5.069, 7.218], [4.351, 10.402, 11.035], [2.574, 3.844, 10.058], [2.146, 10.039, 7.139], [2.952, 6.796, 9.465], [1.496, 10.381, 1.021], [7.216, 3.946, 4.48], [6.116, 5.489, 7.61], [1.041, 3.647, 7.294], [2.067, 7.422, 7.093], [5.512, 0.266, 1.818], [6.042, 9.255, 8.125]], "Ta": [[6.136, 10.25, 0.601], [2.91, 9.339, 0.53], [7.754, 5.446, 8.562], [7.202, 7.954, 3.895], [9.848, 1.262, 1.751], [10.496, 7.199, 0.313]]}}, "run_times": ["melt and quench on the learned potential PET-MAD-S 1.6 (with VASP's single points, to correct its pressure), 6 runs (98 to 103 atoms): 4,808 to 5,648 s each on 4 vCPUs (Intel Xeon).", "r²SCAN+rVV10 relaxation in VASP, 6 runs (98 to 103 atoms): 668 to 6,253 s each on 16 vCPUs (AMD EPYC).", "r²SCAN response to a field in VASP, 4 runs (98 to 101 atoms): 3,269 to 5,103 s each on 16 vCPUs (AMD EPYC).", "r²SCAN+rVV10 force constants in VASP, 4 runs (98 to 101 atoms): 1,169 to 1,906 s each on 16 vCPUs (AMD EPYC, Intel Xeon).", "r²SCAN+rVV10 elastic constants in VASP, 6 runs (98 to 103 atoms): 1,565 to 2,874 s each on 16 vCPUs (AMD EPYC, Intel Xeon).", "HSE06 levels in VASP, 4 runs (98 to 101 atoms): 478 to 561 s each on 16 vCPUs (AMD EPYC).", "r²SCAN optical spectrum in VASP, 4 runs (98 to 101 atoms): 991 to 1,657 s each on 16 vCPUs (AMD EPYC, Intel Xeon).", "r²SCAN response to a field in VASP (again, by damped steps, as the Born charges had missed their sum rule) (98 atoms): 5,458 s on 16 vCPUs (AMD EPYC)."]}